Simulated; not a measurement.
{"formula": "Ti3Pt4Bi2Sb2", "space_group": "I-42m", "property": "spin–orbit splittings at the band edges", "method": {"name": "r²SCAN with spin–orbit coupling", "program": "dft", "known_error": "In our tests on 11 semiconductors with no atom heavier than tellurium, r²SCAN's split-off energies were typically 5% under the measured ones (in Carrier and Wei, arXiv:cond-mat/0403409), while its gaps are usually too narrow, and its spin splittings have had only one test against measurement (Sakano et al., arXiv:1205.3005)."}, "notes": ["The bands, and so the gap, were made self-consistent with spin–orbit coupling, with no atom moved.", "Coordinates of k are in the reciprocal axes of the conventional cell."], "caution": "Some of these results are doubtful; see the notes after them.", "structure": {"cell": {"a": 6.258, "c": 12.417}, "sites": [["Ti", "2a", 0, 0, 0], ["Ti", "4d", 0, 0.5, 0.25], ["Pt", "8i", 0.2304, 0.2304, 0.1356], ["Bi", "4c", 0, 0.5, 0], ["Sb", "4e", 0, 0, 0.2688]], "relaxed_in": "r²SCAN", "starting_structure": "a calculated one from the Open Quantum Materials Database"}, "values": {"r²SCAN_gap_without_the_coupling_eV": 0.7, "r²SCAN_gap_with_the_coupling_eV": 0.66, "valence_top_at": "near k = (0.51, 0.49, 0)", "conduction_bottom_at": "zone-boundary point k = (0, 0, 1)", "valence_spin_splitting_meV": 7, "valence_spin_splitting_coefficient_α_eV_Å": 0.26, "conduction_spin_splitting_meV": 0, "conduction_spin_splitting_coefficient_α_eV_Å": 0.09}, "ground_state": {"method": "r²SCAN", "program": "dft", "energy_above_hull_meV_per_atom": 16, "magnetic_order": "none"}, "notes_on_the_results": {"notes": ["In so narrow a gap the coupling may have inverted the bands, which this calculation doesn't check.", "Without the coupling, neither edge is a threefold level that lies clear of the other bands, so no split-off energy is given.", "Spins at the valence edge: the band's two branches lie 6.9 meV apart. The edge lies 0.015 Å⁻¹ from the zone-boundary point k = (0.5, 0.5, 0), where time reversal makes them meet, and 1.9 meV higher than the band there. Near that point they part by 2αk, with a linear coefficient α of 0.26 eV Å across [0 0 1] and next to nothing along it. The spins circle round the point at right angles to k, in Rashba's pattern. Their component along any one axis makes up at most 56% of their squared length, with each direction of k weighted by its splitting squared. The points that are equivalent to it, or nearly, have other axes, and over them all the share is 50%. Rashba's pattern makes up 100% of the spins' squared length, with the same weights.", "Spins at the conduction edge: the band's two branches lie within 1 meV of each other. Near the zone-boundary point k = (0, 0, 1) they part by 2αk, with a linear coefficient α of 0.09 eV Å across [0 0 1] and next to nothing along it. The spins turn the opposite way to k as k goes round the point, in Dresselhaus's pattern. Their component along any one axis makes up at most 50% of their squared length, with each direction of k weighted by its splitting squared. Rashba's pattern makes up 0% of the spins' squared length, with the same weights.", "The remaining notes are on the crystal's structure and ground state.", "Without spin–orbit coupling, a narrow gap in r²SCAN of a compound of Sb, Te, Hg or Tl can be too wide as well as too narrow."]}, "run_times": {"this_property": ["r²SCAN+SOC single point with band energies (11 atoms, 75 k-points, with a search for the band edges over many further k-points): 71 s on 16 vCPUs (AMD EPYC)."]}}